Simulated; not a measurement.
{"material": "amorphous La₅₃Ti₄₇ oxide", "family": "optical oxide films and glasses", "design": {"base": "Ti", "second": "La", "second_percent": 53, "third": null, "third_percent": 0, "fourth": null, "fourth_percent": 0}, "nominal_atomic_percent": {"La": 19.38, "O": 63.44, "Ti": 17.18}, "method": "One cell of this glass, which learned potentials quenched from the melt and DFT then relaxed. One cell's values scatter about the glass's. Springs kept the hot anions from pairing. So fast a quench leaves more disorder than a real glass has, and the composition may really crystallise or unmix. VASP then calculated the cells in r²SCAN+rVV10 at one k-point, without spin. A cell counts as relaxed if no force is over 0.15 eV/Å. A learned potential proposes how the ions follow a strain or a field, and directions in which it slides are pinned. That can leave one cell's modulus a fifth too high. The moduli are Voigt's averages, an upper bound. Neighbours are counted within 1.32 times the cation's usual distance to its three nearest anions, and their means are over the cations. The mean bond length averages each kind of bond's median. The formation energy is from the elements' crystals and molecules, whose runs had their own cutoff and k-meshes, with no correction. The electrons' responses are plain r²SCAN's. The spectrum is of independent electrons on a finer mesh, with the empty bands raised by HSE06's shift. Tauc's line is fitted where α is 30,000 to 200,000 per cm, and no gap is given where it ends well below the cells' lowest transitions. The index is at 633 nm, from ε∞ in a finite field, with that spectrum's dispersion.", "check_against_measurements": {"summary": "Against measurements on dense films and bulk glasses of oxides and oxynitrides, this method's mean error, and its root-mean-square error in a change, were: density 1% low and 5% (45 cases); Young's modulus 18% low and 21% (29 cases); index 1% high and 3% (34 cases); dielectric constant κ 3% low and 37% (76 cases); Tauc gap 13% low and 23% (31 cases, and 1 with no value). Over amorphous materials of all sorts, they were 1% high and 2% for 50 bond lengths, and 1% high and 13% for 53 coordination numbers. No formation energy or thermal conductivity was compared.", "properties": {"density": {"bar": "met", "least_change_taken_as_resolved": "12%"}, "Young's modulus": {"bar": "missed, with an error in a change of 21% (23% among films), against a bar of 11% and 64% for predicting no change", "least_change_taken_as_resolved": "26%"}, "refractive index": {"bar": "missed, with an error in a change of 4.1% among films, against a bar of 3.5% and 19% for predicting no change", "least_change_taken_as_resolved": "7%"}, "dielectric constant κ": {"bar": "missed, with an error in a change of 37% (45% among films), against a bar of 15% and 90% for predicting no change", "least_change_taken_as_resolved": "57%"}, "Tauc gap": {"bar": "missed, with an error in a change of 23%, against a bar of 9% and 39% for predicting no change", "least_change_taken_as_resolved": "26%"}, "mean bond length": {"bar": "missed, with an error in a change of 2.7% among films, against a bar of 2% and 22% for predicting no change", "least_change_taken_as_resolved": "4%"}, "mean coordination number": {"bar": "missed, with an error in a change of 13% (15% among films), against a bar of 10% and 69% for predicting no change", "least_change_taken_as_resolved": "17%"}}}, "known_limit": "In the comparison with measurements, five of nine films with much La or Zr had a calculated κ of 1.6 to 1.8 times the measured one, though two of LaLuO₃ had a third too little. So a rise in κ that comes from adding either may not be real.", "atoms_in_the_cell": {"La": 20, "O": 66, "Ti": 18}, "density_g_per_cm3": 5.469, "youngs_modulus_gpa": 114.121, "mean_coordination": 6.684, "mean_bond_length_angstrom": 2.309, "formation_energy_ev_per_atom": -3.628, "static_dielectric_constant": 24.55, "refractive_index": 2.179, "tauc_gap_ev": 4.561, "bulk_modulus_gpa": 104.35, "shear_modulus_gpa": 43.302, "electronic_dielectric_constant": 4.558, "hse06_gap_between_levels_at_gamma_ev": 4.246, "failures": [], "structure_from_the_learned_potential": {"cubic_cell_side_angstrom": 11.284, "positions_angstrom": {"La": [[6.603, 7.281, 11.119], [5.381, 1.328, 3.357], [8.106, 7.5, 4.115], [10.086, 1.919, 8.672], [4.833, 9.274, 2.292], [1.042, 9.268, 3.0], [6.024, 1.573, 7.163], [4.727, 4.672, 1.673], [1.135, 4.727, 7.423], [10.244, 1.563, 4.537], [0.729, 4.724, 3.448], [8.686, 4.165, 2.077], [8.596, 10.252, 1.495], [6.886, 3.144, 10.405], [8.717, 8.739, 8.374], [0.968, 10.766, 10.718], [6.794, 5.588, 7.763], [1.224, 3.989, 11.17], [3.578, 6.946, 5.162], [2.798, 10.551, 6.131]], "O": [[7.556, 1.271, 5.114], [2.055, 2.521, 6.801], [10.071, 6.178, 2.607], [5.655, 10.769, 5.64], [2.403, 8.91, 0.828], [1.072, 0.688, 8.473], [10.563, 8.684, 1.391], [11.097, 4.066, 9.232], [0.614, 10.571, 5.025], [3.682, 0.374, 1.867], [0.403, 1.858, 10.799], [10.092, 3.248, 6.666], [2.611, 3.47, 9.148], [6.484, 3.3, 3.056], [7.976, 9.335, 5.996], [1.382, 7.12, 4.182], [9.245, 10.549, 4.073], [3.818, 0.781, 7.551], [5.694, 10.678, 0.293], [8.438, 4.163, 8.878], [2.497, 4.603, 5.174], [9.231, 1.408, 2.359], [2.958, 0.854, 10.38], [4.107, 8.646, 6.921], [10.114, 5.68, 11.227], [1.903, 7.042, 9.643], [2.115, 9.27, 8.46], [2.694, 3.094, 1.987], [1.3, 6.395, 1.213], [4.348, 7.102, 1.346], [11.031, 5.515, 5.568], [3.839, 5.985, 7.934], [10.885, 8.999, 9.653], [4.849, 2.857, 5.261], [5.721, 5.389, 9.937], [5.284, 2.351, 0.866], [9.013, 2.751, 11.277], [3.189, 1.049, 4.33], [5.506, 1.198, 9.799], [6.893, 5.097, 0.909], [9.83, 0.124, 6.676], [7.169, 8.229, 1.95], [6.694, 10.675, 3.145], [0.857, 0.403, 2.074], [5.269, 3.529, 8.383], [1.666, 7.151, 6.828], [7.3, 3.838, 6.168], [10.027, 0.035, 0.088], [4.986, 5.394, 4.025], [7.793, 9.549, 10.429], [11.083, 3.385, 1.682], [6.422, 10.413, 8.143], [6.52, 7.873, 7.836], [5.865, 7.977, 5.004], [8.671, 6.206, 6.4], [4.254, 7.98, 10.098], [7.942, 1.066, 9.213], [9.824, 3.767, 4.121], [10.851, 8.695, 6.958], [3.228, 9.172, 4.038], [10.779, 6.485, 8.361], [8.296, 6.731, 9.493], [7.76, 5.272, 4.126], [1.223, 2.466, 4.128], [10.388, 8.302, 4.512], [3.348, 5.187, 11.019]], "Ti": [[10.272, 9.99, 5.678], [4.534, 0.85, 0.11], [9.699, 5.412, 9.433], [7.496, 10.828, 4.816], [2.186, 1.471, 2.69], [3.377, 7.85, 8.551], [0.19, 7.254, 5.609], [6.77, 11.007, 9.768], [0.605, 8.055, 8.565], [2.882, 7.277, 0.177], [10.288, 1.757, 0.843], [4.121, 4.73, 9.261], [10.79, 6.896, 1.158], [9.121, 4.536, 5.717], [5.978, 9.019, 6.529], [2.856, 2.807, 5.267], [6.254, 4.217, 4.576], [2.593, 1.592, 8.634]]}}, "structure_relaxed_by_dft": {"cubic_cell_side_angstrom": 11.255, "positions_angstrom": {"La": [[6.577, 7.259, 11.084], [5.368, 1.328, 3.352], [8.088, 7.491, 4.089], [10.058, 1.909, 8.659], [4.814, 9.238, 2.304], [1.039, 9.255, 2.993], [6.033, 1.558, 7.142], [4.727, 4.652, 1.668], [1.126, 4.706, 7.392], [10.223, 1.564, 4.512], [0.732, 4.719, 3.431], [8.664, 4.159, 2.061], [8.558, 10.225, 1.465], [6.858, 3.119, 10.364], [8.7, 8.645, 8.329], [0.963, 10.733, 10.702], [6.746, 5.56, 7.744], [1.197, 4.009, 11.14], [3.57, 6.922, 5.165], [2.795, 10.528, 6.127]], "O": [[7.545, 1.274, 5.092], [2.051, 2.529, 6.797], [10.033, 6.185, 2.597], [5.629, 10.751, 5.612], [2.386, 8.89, 0.817], [1.08, 0.669, 8.436], [10.535, 8.685, 1.377], [11.066, 4.059, 9.202], [0.617, 10.573, 5.009], [3.671, 0.361, 1.866], [0.425, 1.858, 10.77], [10.086, 3.246, 6.65], [2.589, 3.47, 9.138], [6.482, 3.294, 3.044], [7.956, 9.314, 5.987], [1.385, 7.106, 4.173], [9.222, 10.519, 4.047], [3.812, 0.779, 7.539], [5.696, 10.624, 0.293], [8.409, 4.136, 8.83], [2.493, 4.599, 5.161], [9.189, 1.405, 2.333], [2.964, 0.833, 10.357], [4.096, 8.628, 6.908], [10.097, 5.652, 11.201], [1.895, 7.004, 9.625], [2.116, 9.246, 8.466], [2.697, 3.11, 2.018], [1.283, 6.379, 1.233], [4.336, 7.082, 1.359], [10.985, 5.517, 5.553], [3.845, 5.966, 7.903], [10.856, 8.976, 9.637], [4.834, 2.856, 5.241], [5.706, 5.327, 9.931], [5.269, 2.34, 0.86], [9.008, 2.759, 11.221], [3.181, 1.044, 4.317], [5.497, 1.18, 9.77], [6.886, 5.1, 0.919], [9.791, 0.139, 6.664], [7.183, 8.216, 1.933], [6.676, 10.658, 3.124], [0.844, 0.396, 2.068], [5.238, 3.501, 8.357], [1.665, 7.137, 6.827], [7.285, 3.814, 6.155], [9.989, 0.054, 0.041], [4.971, 5.376, 4.015], [7.783, 9.509, 10.379], [11.06, 3.365, 1.691], [6.395, 10.379, 8.102], [6.48, 7.845, 7.824], [5.854, 7.955, 4.986], [8.633, 6.207, 6.415], [4.246, 7.951, 10.087], [7.909, 1.063, 9.153], [9.794, 3.766, 4.118], [10.847, 8.699, 6.943], [3.21, 9.146, 4.024], [10.722, 6.488, 8.353], [8.249, 6.684, 9.485], [7.748, 5.271, 4.138], [1.223, 2.453, 4.13], [10.358, 8.295, 4.506], [3.329, 5.183, 11.0]], "Ti": [[10.255, 9.98, 5.668], [4.537, 0.827, 0.11], [9.663, 5.381, 9.409], [7.481, 10.8, 4.792], [2.18, 1.467, 2.68], [3.371, 7.829, 8.531], [0.203, 7.246, 5.59], [6.759, 10.96, 9.726], [0.61, 8.04, 8.55], [2.878, 7.257, 0.184], [10.259, 1.753, 0.831], [4.092, 4.705, 9.239], [10.755, 6.892, 1.143], [9.102, 4.533, 5.717], [5.963, 9.006, 6.508], [2.848, 2.801, 5.256], [6.242, 4.206, 4.565], [2.586, 1.585, 8.623]]}}, "run_times": ["melt and quench on the learned potential PET-MAD-S 1.6 (with VASP's single points, to correct its pressure), 5 runs (101 to 104 atoms): 7,228 to 13,974 s each on 4 vCPUs (AMD EPYC).", "r²SCAN+rVV10 relaxation in VASP, 6 runs (96 to 104 atoms): 548 to 1,633 s each on 16 vCPUs (AMD EPYC, Intel Xeon).", "r²SCAN response to a field in VASP, 4 runs (101 to 104 atoms): 1,892 to 3,239 s each on 16 vCPUs (AMD EPYC, Intel Xeon).", "r²SCAN+rVV10 force constants in VASP, 4 runs (101 to 104 atoms): 1,033 to 2,162 s each on 16 vCPUs (AMD EPYC, Intel Xeon).", "r²SCAN+rVV10 elastic constants in VASP, 6 runs (96 to 104 atoms): 1,352 to 4,797 s each on 16 vCPUs (AMD EPYC, Intel Xeon).", "HSE06 levels in VASP, 4 runs (101 to 104 atoms): 408 to 583 s each on 16 vCPUs (AMD EPYC).", "r²SCAN optical spectrum in VASP, 4 runs (101 to 104 atoms): 1,147 to 2,322 s each on 16 vCPUs (AMD EPYC).", "melt and quench on the learned potential PET-MAD-S 1.6 (96 atoms): 8,817 s on 4 vCPUs (AMD EPYC)."]}